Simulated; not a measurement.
{"formula": "Rb2AgNbS4", "space_group": "Fddd", "property": "Seebeck coefficient against doping and temperature", "of": {"carriers": "holes"}, "method": {"name": "Boltzmann equation at a constant relaxation time, on r²SCAN's bands with spin–orbit coupling and without rVV10", "program": "The DFT code and BoltzTraP2 26.3.1", "known_error": "In our only tests with gaps over 1 eV in r²SCAN, on three oxides and TiCoSb, whose gaps reach 2.2 eV, it fell short of all 14 measured coefficients, typically by a third. Our checks add no k-points between the lines that a note describes, so a value can occasionally be off by several times what they show, above all where many bands cross near an edge, as in a supercell."}, "notes": ["Each mass is that of one parabolic band with as many holes and the same conductivity or Seebeck coefficient.", "While one sign of carrier conducts, the coefficient depends on how the relaxation time changes with energy, and not on its length. The second set of values has scattering in proportion to the density of states, which in doped crystals missed measurements by more, nearly always falling short, and sometimes had the wrong sign.", "Doping only moves the Fermi level in the static crystal's bands, which is crude at 10²¹ per cm³. Phonon drag and polarons are left out, and whether the crystal can be so doped or so heated isn't calculated.", "The remaining notes are on the crystal's structure and ground state.", "r²SCAN+rVV10 puts Cu's and Ag's filled d levels too high, so such a compound's gap is typically 0.6 to 1.1 eV too narrow, and can close."], "caution": "Some of these results are doubtful; see the notes after them.", "values": {"net_doping_per_cm3": [1e+18, 1e+19, 1e+20, 1e+21], "seebeck_coefficient_microvolt_per_K": {"300 K": [645, 447, 254, 96], "600 K": [737, 538, 342, 157], "900 K": [782, 584, 386, 194]}, "seebeck_coefficient_with_scattering_by_density_of_states_microvolt_per_K": {"300 K": [586, 388, 197, 65], "600 K": [686, 488, 293, 122], "900 K": [741, 543, 346, 160]}, "seebeck_coefficient_by_axis_microvolt_per_K": {"a": {"300 K": [660, 462, 270, 110], "600 K": [752, 554, 356, 168], "900 K": [794, 595, 397, 203]}, "b": {"300 K": [618, 419, 223, 42], "600 K": [689, 490, 293, 108], "900 K": [732, 534, 336, 144]}, "c": {"300 K": [605, 407, 212, 45], "600 K": [679, 481, 284, 97], "900 K": [724, 526, 328, 136]}}, "conductivity_over_relaxation_time_1e18_per_ohm_m_s": {"300 K": [0.015, 0.15, 1.5, 12], "600 K": [0.012, 0.12, 1.2, 11], "900 K": [0.011, 0.11, 1.1, 9.9]}, "conductivity_over_relaxation_time_by_axis_1e18_per_ohm_m_s": {"a": {"300 K": [0.031, 0.31, 3.1, 29], "600 K": [0.028, 0.28, 2.8, 27], "900 K": [0.026, 0.26, 2.6, 25]}, "b": {"300 K": [0.011, 0.11, 1.0, 5.5], "600 K": [0.0064, 0.064, 0.61, 4.3], "900 K": [0.0044, 0.044, 0.42, 3.4]}, "c": {"300 K": [0.0041, 0.041, 0.38, 1.9], "600 K": [0.0022, 0.022, 0.21, 1.4], "900 K": [0.0015, 0.015, 0.14, 1.1]}}, "fermi_level_below_the_valence_band_top_eV": {"300 K": [-0.13, -0.07, -0.01, 0.09], "600 K": [-0.32, -0.2, -0.08, 0.07], "900 K": [-0.53, -0.35, -0.17, 0.03]}, "conductivity_mass_in_electron_masses": {"300 K": [1.8, 1.8, 1.9, 2.3], "600 K": [2.3, 2.3, 2.3, 2.6], "900 K": [2.6, 2.6, 2.7, 2.9]}, "seebeck_mass_in_electron_masses": {"300 K": [3.2, 3.2, 3.3, 3.4], "600 K": [3.3, 3.3, 3.3, 3.3], "900 K": [3.1, 3.1, 3.1, 3.0]}, "highest_power_factor_over_relaxation_time_1e10_W_per_m_K2_s": {"300 K": 13, "600 K": 27, "900 K": 37}, "doping_at_that_power_factor_per_cm3": {"300 K": 4e+20, "600 K": 9e+20, "900 K": 1e+21}, "seebeck_coefficient_at_that_power_factor_microvolt_per_K": {"300 K": 148, "600 K": 163, "900 K": 194}, "gap_of_these_bands_eV": 2.48}, "structure": {"origin_choice": 2, "cell": {"a": 5.906, "b": 13.459, "c": 23.266}, "sites": [["Rb", "16g", 0.125, 0.125, 0.4443], ["Ag", "8a", 0.125, 0.125, 0.125], ["Nb", "8b", 0.125, 0.125, 0.625], ["S", "32h", 0.0917, 0.2737, 0.9322]], "relaxed_in": "r²SCAN+rVV10", "starting_structure": "a measured one from the Crystallography Open Database"}, "ground_state": {"method": "r²SCAN+rVV10", "program": "dft", "energy_above_hull_meV_per_atom": 0, "magnetic_order": "none"}, "notes_on_the_results": {"notes": ["The bands have a gap of 2.48 eV, against a gap of 2.48 eV without spin–orbit coupling.", "Within 0.3 eV of their top, the valence bands have maxima at a point near k = (0.49, 0.01, 0.01) (2 valleys), at a point near k = (0.53, 0, 1) (2 valleys, 0.06 eV lower), at the zone-boundary point k = (0.5, 0.5, 0.5) (2 valleys, 0.16 eV lower) and at the zone-boundary point k = (0.5, 0.5, 0.5) (2 valleys, 0.26 eV lower). Here k is in the reciprocal axes of the conventional cell. Valleys with a barrier of under 15 meV between them count as one. Where two bands cross, the interpolation can make the crossing look like a valley.", "The sums count the calculated bands' states within 1.2 eV of the band edges, with BoltzTraP2's limit on the Fermi function's argument (fd._FD_XMAX) set to 60. For the second set, our script finds the mean squared velocity at each energy in bins of 0.005 meV, on up to eight randomly shifted k-meshes.", "BoltzTraP2 interpolated the bands from 455 k-points that symmetry leaves distinct, and misses further points near the edges by about 1 meV. The crystal's lattice planes lie up to 11.6 Å apart, so each k-point near a band edge was put on a line of 16 across the zone, at right angles to those planes. As a check, the sums were repeated with lines of half as many, and with a Fourier series that is smoother from one line to the next, each time with other random shifts. That changes the given tables of Seebeck coefficients and conductivities by 4% or less, with a coefficient's size taken as at least 86 μV/K and at most 500.", "The values without an axis are for grains of all orientations side by side. It can conduct under 5% as well along c as it does at best, so the coefficient there is of little use.", "The highest power factor is sought among the dopings of 10¹⁷ to 10²¹ per cm³ that give the coefficient the carriers' own sign, and leave the Fermi level within 0.5 eV of the gap. At 900 K it is still rising at one of those limits."]}, "run_times": {"this_property": ["r²SCAN single point, 2 runs (16 atoms): 11 s (20 k-points) and 24 s (120 k-points) on 4 vCPUs (AMD EPYC).", "r²SCAN single point with band energies (16 atoms, 20 k-points, bands at 64 k-points): 11 s on 16 vCPUs (AMD EPYC).", "r²SCAN single point with band energies (16 atoms, 20 k-points, bands at 20 k-points): 22 s on 4 vCPUs (AMD EPYC).", "r²SCAN+SOC single point with band energies, 2 runs (16 atoms, 20 k-points): 31 s (bands at 32 k-points) and 78 s (bands at 110 k-points) on 16 vCPUs (AMD EPYC).", "r²SCAN+SOC single point with band energies, 2 runs (16 atoms, 20 k-points): 3.1 min (bands at 177 k-points) and 3.2 min (bands at 178 k-points) on 16 vCPUs (Intel Xeon).", "BoltzTraP2, band interpolation and Boltzmann transport, 3 runs (16 atoms, 17 bands): from 24 s to 29 s (both of those: 455 irreducible k-points) on 4 vCPUs (AMD EPYC), summing to 77 s.", "BoltzTraP2, band interpolation and search for valleys (16 atoms, 17 bands, 106 irreducible k-points): 2 s on 4 vCPUs (AMD EPYC).", "Together these used 2.4 vCPU-hours."]}}